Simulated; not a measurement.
{"material": "amorphous Al₀.₈Ga₀.₂O₁.₅ on monolayer MoSe₂", "family": "amorphous insulators on monolayer channels", "design": {"channel": "MoSe2", "host": "Al", "guest": "Ga", "share": 0.2, "nitrogen": 0}, "what": "one periodic stack of amorphous Al₀.₈Ga₀.₂O₁.₅ and monolayer MoSe₂, with two interfaces", "formula": "Al48Ga12Mo12H8O94Se24", "method": "A stack is periodic, with one perfect trigonal prismatic sheet of 12 formula units between the two faces of a film of the insulator. The film was melted and quenched alone by the learned potential PET-MAD, with every mass set to 25 u, and four hydrogens on each face, which extra anions balance (two H₂O in an oxide). Restraints kept it within 21 Å, the anions apart, and each hydrogen on an anion near its face. That potential, with D3's dispersion, laid the sheet on the film and set the stack's height. Then r²SCAN+rVV10 relaxed its atoms for up to about eight steps at Γ, and r²SCAN at one other k-point lined up the sheet and the film's middle by the potentials at their atoms. The insulator's edges are medians over 6 cells of the glass alone, which PET-MAD quenched and r²SCAN relaxed. They are from PBE0 with 1/ε∞ of exact exchange, in one snapshot of PET-MAD's zero-point and 300 K vibrations. The sheet is cut from the 2H crystal, as r²SCAN+rVV10 relaxes that. Its edges are the free sheet's in HSE06, each moved as spin–orbit coupling moves r²SCAN's. The code is our DFT code, but for the crystal, the spin–orbit shifts and the glass's ε∞, which are VASP's.", "check_against_measurements": {"summary": "This method failed its check, against 20 barriers for holes by photoemission on MoS₂ and WS₂ of one or more layers. A change of insulator was 1.31 eV off (root mean square), where 0.5 was allowed and predicting no change gives 1.28. The values were 1.0 eV off, and the worst, one each of TiO₂ and ZnO, 2.5 eV. Three changes of channel on silica were 0.95 eV off, against 0.57. Six conduction edges by internal photoemission were from 0.4 eV too low to 1.4 eV too high. These figures are from before hydrogen was tethered to the anions in the melt. The channel's gap, which the barrier for electrons subtracts, is unchecked, as are the density, the permittivity and the bonds.", "properties": {}}, "caveats": ["The barriers rest on the dipoles of the film's faces, which the potential and the assumed amount of hydrogen set, and the standard errors leave that out. The potential feels no long-range field, and nothing keeps a film unpolarised. So a stack's barriers are for the film's middle, between faces whose own can differ by 2 eV. An insulator that is grown on a sheet may meet it quite differently, and its screening of the sheet's gap isn't included.", "A stack has a gap if r²SCAN gives it over 0.3 eV at its one k-point. The others are averaged in, and the mean is unsound if they are the majority.", "By our own rule, a cell is partly crystallised if its cations' strongest Bragg peak is over half a perfect crystal's. Glassy ones have 0.15 to 0.4 of it, and some lie between.", "The hybrid's gaps of these glasses can miss those of real films by about 2 eV either way. Silica's is 9.9 eV against a measured 8.9 (Afanas'ev and Stesmans, 2000).", "The quick quench leaves defects in some films, such as molecules of water, or silicon with under four anions."], "this_stack": {"electron_barrier_ev": 1.163, "hole_barrier_ev": 3.64, "r2scan_gap_at_one_k_point_ev": 1.983}, "mean_of_all_stacks": {"electron_barrier_ev": 1.09, "hole_barrier_ev": 3.712, "percent_with_a_gap": 100.0}, "partly_crystallised": false, "strongest_bragg_peak_of_the_cations": 0.268, "closest_pair_across_without_hydrogen": {"atoms": "Se–O", "angstrom": 2.89}, "hydrogens_on_no_anion": 0, "oxygens_with_two_or_more_hydrogens": 0, "quench_ps": 14.4, "structure_from_learned_potential": {"lattice_angstrom": [[11.46, 0.0, 0.0], [-5.73, 9.924, 0.0], [0.0, 0.0, 26.936]], "sites_fractional": [["Mo", 0.1596, 0.6489, 0.0549], ["Se", 0.8272, 0.3168, 0.9941], ["Se", 0.8274, 0.3173, 0.1171], ["Mo", 0.329, 0.984, 0.0555], ["Se", 0.993, 0.6504, 0.9939], ["Se", 0.994, 0.6503, 0.1169], ["Mo", 0.1616, 0.1505, 0.0555], ["Se", 0.8249, 0.8151, 0.9952], ["Se", 0.8262, 0.8159, 0.1168], ["Mo", 0.3267, 0.4831, 0.0555], ["Se", 0.9936, 0.1498, 0.9946], ["Se", 0.9937, 0.1507, 0.1164], ["Mo", 0.4935, 0.8167, 0.0555], ["Se", 0.1605, 0.4825, 0.9935], ["Se", 0.1603, 0.484, 0.1167], ["Mo", 0.4946, 0.3173, 0.0559], ["Se", 0.162, 0.9836, 0.9948], ["Se", 0.1622, 0.9835, 0.1163], ["Mo", 0.6591, 0.6487, 0.056], ["Se", 0.3277, 0.3168, 0.9941], ["Se", 0.3271, 0.317, 0.1171], ["Mo", 0.8262, 0.9828, 0.0558], ["Se", 0.4936, 0.6499, 0.9942], ["Se", 0.4926, 0.6503, 0.1171], ["Mo", 0.6612, 0.1508, 0.0557], ["Se", 0.3271, 0.8165, 0.9937], ["Se", 0.3253, 0.8153, 0.1161], ["Mo", 0.8271, 0.4832, 0.0556], ["Se", 0.495, 0.1513, 0.9941], ["Se", 0.4946, 0.1504, 0.1173], ["Mo", 0.9936, 0.8164, 0.0557], ["Se", 0.6605, 0.4836, 0.9943], ["Se", 0.6613, 0.4835, 0.1174], ["Mo", 0.994, 0.3177, 0.0554], ["Se", 0.6607, 0.9836, 0.9942], ["Se", 0.6599, 0.9834, 0.1172], ["Al", 0.9239, 0.7702, 0.4365], ["O", 0.0817, 0.4877, 0.354], ["O", 0.8802, 0.5527, 0.3737], ["Al", 0.7665, 0.0146, 0.3268], ["Al", 0.4457, 0.0849, 0.4232], ["O", 0.3922, 0.6844, 0.3972], ["Al", 0.4645, 0.9555, 0.281], ["O", 0.471, 0.5681, 0.7928], ["Al", 0.2226, 0.577, 0.4984], ["O", 0.2628, 0.957, 0.6304], ["O", 0.8995, 0.1547, 0.3574], ["O", 0.129, 0.2358, 0.8716], ["O", 0.5633, 0.5322, 0.535], ["Al", 0.4068, 0.5533, 0.5508], ["O", 0.837, 0.725, 0.4933], ["O", 0.8595, 0.9614, 0.5352], ["Al", 0.2979, 0.2422, 0.7087], ["O", 0.4421, 0.7797, 0.7926], ["O", 0.3976, 0.1724, 0.553], ["O", 0.5494, 0.2148, 0.4612], ["Al", 0.0447, 0.9561, 0.6918], ["O", 0.9694, 0.4969, 0.7166], ["O", 0.2884, 0.4146, 0.3954], ["O", 0.0167, 0.6885, 0.4549], ["O", 0.0099, 0.2789, 0.6929], ["O", 0.0399, 0.9401, 0.4486], ["Al", 0.3435, 0.9848, 0.6928], ["O", 0.1539, 0.0665, 0.3013], ["Al", 0.2822, 0.2244, 0.531], ["O", 0.6955, 0.6219, 0.6932], ["O", 0.5525, 0.56, 0.3799], ["O", 0.3901, 0.8244, 0.3238], ["O", 0.4491, 0.1035, 0.2903], ["O", 0.6555, 0.8651, 0.3612], ["O", 0.7871, 0.0655, 0.7489], ["Al", 0.0816, 0.3583, 0.8516], ["Al", 0.3765, 0.3887, 0.6256], ["O", 0.8952, 0.9829, 0.3018], ["O", 0.612, 0.3095, 0.354], ["O", 0.1243, 0.145, 0.3905], ["O", 0.2182, 0.0403, 0.721], ["O", 0.0264, 0.5607, 0.5375], ["Al", 0.778, 0.3749, 0.3754], ["Ga", 0.0047, 0.9253, 0.2676], ["O", 0.2744, 0.2182, 0.4661], ["Ga", 0.5512, 0.4311, 0.3396], ["Al", 0.8566, 0.0923, 0.6821], ["O", 0.2923, 0.3951, 0.6812], ["O", 0.7424, 0.8005, 0.7698], ["Al", 0.8717, 0.9802, 0.773], ["Al", 0.428, 0.5669, 0.4262], ["Al", 0.6716, 0.7347, 0.3918], ["O", 0.5298, 0.0221, 0.5389], ["Al", 0.0286, 0.5564, 0.4049], ["O", 0.9908, 0.8126, 0.7325], ["O", 0.5035, 0.7037, 0.7023], ["O", 0.3048, 0.2111, 0.6444], ["Al", 0.1267, 0.9212, 0.778], ["Al", 0.8489, 0.1933, 0.7982], ["O", 0.1077, 0.2887, 0.3086], ["Al", 0.9779, 0.3225, 0.3324], ["O", 0.3182, 0.5591, 0.3065], ["O", 0.8338, 0.7567, 0.3818], ["O", 0.997, 0.906, 0.631], ["Al", 0.4942, 0.8502, 0.3765], ["Al", 0.5625, 0.7325, 0.7635], ["O", 0.1122, 0.1154, 0.5456], ["O", 0.3195, 0.3692, 0.5645], ["Al", 0.0095, 0.0608, 0.8591], ["Al", 0.114, 0.5657, 0.597], ["Ga", 0.9597, 0.1588, 0.5472], ["O", 0.994, 0.9672, 0.9105], ["Al", 0.8107, 0.6979, 0.7446], ["O", 0.0988, 0.4986, 0.454], ["O", 0.0044, 0.9632, 0.2032], ["O", 0.9714, 0.041, 0.7159], ["O", 0.5208, 0.7426, 0.5408], ["Ga", 0.009, 0.9484, 0.5162], ["O", 0.5499, 0.4133, 0.627], ["Ga", 0.628, 0.7182, 0.6495], ["O", 0.2411, 0.5349, 0.7425], ["Al", 0.0405, 0.1214, 0.3337], ["Al", 0.382, 0.129, 0.616], ["Al", 0.6426, 0.2203, 0.2981], ["Al", 0.342, 0.5719, 0.6801], ["Ga", 0.2159, 0.8051, 0.4451], ["O", 0.4429, 0.9071, 0.2201], ["O", 0.7997, 0.5655, 0.778], ["O", 0.3446, 0.5254, 0.4845], ["O", 0.8711, 0.0629, 0.8317], ["Al", 0.2061, 0.0699, 0.4256], ["O", 0.2425, 0.5582, 0.5614], ["Al", 0.8557, 0.4046, 0.5617], ["O", 0.5037, 0.9748, 0.4129], ["O", 0.8202, 0.5507, 0.5641], ["Al", 0.6436, 0.4601, 0.5689], ["O", 0.7489, 0.9055, 0.6605], ["Al", 0.1803, 0.2803, 0.4342], ["O", 0.1773, 0.7151, 0.3861], ["O", 0.9816, 0.7643, 0.2837], ["O", 0.3929, 0.3212, 0.8454], ["Al", 0.6096, 0.4421, 0.689], ["O", 0.4714, 0.3516, 0.7318], ["Al", 0.1353, 0.3519, 0.738], ["Al", 0.9136, 0.35, 0.6736], ["O", 0.3002, 0.7555, 0.4915], ["O", 0.6688, 0.315, 0.5566], ["O", 0.0763, 0.6909, 0.6296], ["O", 0.7072, 0.3695, 0.7009], ["O", 0.7651, 0.1868, 0.6714], ["O", 0.6669, 0.329, 0.2478], ["O", 0.8661, 0.3629, 0.4248], ["O", 0.4471, 0.5774, 0.6222], ["O", 0.7318, 0.7495, 0.5902], ["O", 0.9524, 0.4197, 0.6151], ["Ga", 0.1233, 0.651, 0.6927], ["O", 0.9101, 0.2998, 0.8666], ["O", 0.9182, 0.1062, 0.6137], ["O", 0.6078, 0.7139, 0.4518], ["Ga", 0.8633, 0.662, 0.3281], ["O", 0.6949, 0.5452, 0.2973], ["O", 0.4735, 0.0263, 0.7432], ["Al", 0.9493, 0.6622, 0.5227], ["Al", 0.4093, 0.3923, 0.7871], ["O", 0.0417, 0.2427, 0.4723], ["O", 0.2101, 0.5855, 0.6535], ["O", 0.0272, 0.9787, 0.8063], ["O", 0.7572, 0.2716, 0.776], ["O", 0.8201, 0.3156, 0.3207], ["Al", 0.9601, 0.3364, 0.4695], ["Al", 0.2769, 0.4034, 0.3275], ["Al", 0.3275, 0.1424, 0.3171], ["O", 0.0264, 0.3148, 0.7899], ["O", 0.063, 0.8313, 0.5445], ["O", 0.4851, 0.128, 0.6634], ["O", 0.218, 0.5173, 0.8569], ["Ga", 0.47, 0.8579, 0.5195], ["O", 0.3805, 0.3234, 0.3142], ["O", 0.3382, 0.1079, 0.3798], ["O", 0.8894, 0.2806, 0.5293], ["Al", 0.1008, 0.8439, 0.6078], ["O", 0.284, 0.9818, 0.4562], ["Ga", 0.3185, 0.5945, 0.8044], ["Ga", 0.6304, 0.174, 0.7124], ["O", 0.2374, 0.8848, 0.8069], ["O", 0.6441, 0.0554, 0.3001], ["Al", 0.5447, 0.1755, 0.5226], ["Al", 0.3633, 0.8748, 0.7746], ["Al", 0.8176, 0.4378, 0.7536], ["O", 0.2384, 0.2852, 0.7641], ["Al", 0.2651, 0.6442, 0.3465], ["Al", 0.8477, 0.9248, 0.6054], ["O", 0.2628, 0.8125, 0.7167], ["Ga", 0.6744, 0.7186, 0.52], ["H", 0.0212, 0.054, 0.2002], ["H", 0.7013, 0.4831, 0.2725], ["H", 0.4152, 0.8148, 0.2131], ["H", 0.5991, 0.2966, 0.2223], ["H", 0.4623, 0.3626, 0.87], ["H", 0.9761, 0.877, 0.9052], ["H", 0.2262, 0.2659, 0.8672], ["H", 0.8662, 0.2778, 0.8985]]}, "structure_after_r2scan": {"lattice_angstrom": [[11.46, 0.0, 0.0], [-5.73, 9.924, 0.0], [0.0, 0.0, 26.936]], "sites_fractional": [["Mo", 0.1453, 0.6126, 0.0524], ["Se", 0.8119, 0.2799, 0.9916], ["Se", 0.8121, 0.2803, 0.1149], ["Mo", 0.3138, 0.9462, 0.053], ["Se", 0.9786, 0.6135, 0.991], ["Se", 0.9795, 0.6134, 0.1146], ["Mo", 0.1463, 0.1125, 0.0528], ["Se", 0.811, 0.7785, 0.9919], ["Se", 0.812, 0.779, 0.1148], ["Mo", 0.312, 0.4461, 0.0526], ["Se", 0.9784, 0.1144, 0.9922], ["Se", 0.9792, 0.1145, 0.1138], ["Mo", 0.4791, 0.7793, 0.0528], ["Se", 0.1452, 0.4458, 0.9907], ["Se", 0.1463, 0.4474, 0.1146], ["Mo", 0.4792, 0.2794, 0.0529], ["Se", 0.148, 0.9463, 0.9917], ["Se", 0.1478, 0.9463, 0.1145], ["Mo", 0.6449, 0.6123, 0.0532], ["Se", 0.3125, 0.2792, 0.991], ["Se", 0.3123, 0.2795, 0.1145], ["Mo", 0.8116, 0.9457, 0.0531], ["Se", 0.4791, 0.6127, 0.9911], ["Se", 0.4782, 0.6125, 0.1147], ["Mo", 0.6457, 0.1127, 0.0532], ["Se", 0.3128, 0.7795, 0.9909], ["Se", 0.3115, 0.778, 0.1142], ["Mo", 0.8122, 0.4469, 0.053], ["Se", 0.4796, 0.1129, 0.9913], ["Se", 0.4795, 0.1132, 0.115], ["Mo", 0.9796, 0.7802, 0.0531], ["Se", 0.6453, 0.4464, 0.9912], ["Se", 0.6454, 0.4459, 0.1149], ["Mo", 0.9792, 0.2815, 0.0531], ["Se", 0.6458, 0.9463, 0.9912], ["Se", 0.6453, 0.9458, 0.1148], ["Al", 0.9273, 0.778, 0.4371], ["O", 0.0843, 0.4969, 0.3546], ["O", 0.8839, 0.5608, 0.375], ["Al", 0.7699, 0.0235, 0.3273], ["Al", 0.4492, 0.0953, 0.4236], ["O", 0.3962, 0.6949, 0.3975], ["Al", 0.4671, 0.9653, 0.2811], ["O", 0.4755, 0.5762, 0.7931], ["Al", 0.2192, 0.5844, 0.5006], ["O", 0.2665, 0.966, 0.6315], ["O", 0.9023, 0.1636, 0.3581], ["O", 0.1271, 0.2373, 0.8729], ["O", 0.5681, 0.5411, 0.5354], ["Al", 0.4096, 0.5618, 0.5509], ["O", 0.8435, 0.7367, 0.4945], ["O", 0.8635, 0.9703, 0.5355], ["Al", 0.3025, 0.2519, 0.7093], ["O", 0.4458, 0.7877, 0.7933], ["O", 0.401, 0.1797, 0.5537], ["O", 0.5523, 0.2251, 0.4618], ["Al", 0.0491, 0.9654, 0.6923], ["O", 0.9735, 0.5056, 0.7174], ["O", 0.2903, 0.4239, 0.3961], ["O", 0.021, 0.6967, 0.4556], ["O", 0.0156, 0.2892, 0.693], ["O", 0.0438, 0.9484, 0.4487], ["Al", 0.3488, 0.9937, 0.6937], ["O", 0.1576, 0.0779, 0.3013], ["Al", 0.286, 0.2322, 0.5315], ["O", 0.7006, 0.6312, 0.6934], ["O", 0.5547, 0.5693, 0.3812], ["O", 0.3939, 0.8342, 0.324], ["O", 0.4533, 0.1139, 0.2917], ["O", 0.6593, 0.875, 0.3623], ["O", 0.7917, 0.0754, 0.7492], ["Al", 0.0835, 0.3628, 0.8528], ["Al", 0.382, 0.3983, 0.626], ["O", 0.8985, 0.9922, 0.3022], ["O", 0.6147, 0.3185, 0.3555], ["O", 0.1269, 0.1545, 0.3913], ["O", 0.2223, 0.0496, 0.7217], ["O", 0.0376, 0.5728, 0.5379], ["Al", 0.7808, 0.3831, 0.3765], ["Ga", 0.0089, 0.9339, 0.2681], ["O", 0.278, 0.2277, 0.4666], ["Ga", 0.554, 0.4402, 0.3411], ["Al", 0.8616, 0.102, 0.6825], ["O", 0.2972, 0.4042, 0.6815], ["O", 0.7462, 0.8092, 0.7699], ["Al", 0.8757, 0.9898, 0.7733], ["Al", 0.429, 0.5764, 0.4271], ["Al", 0.6738, 0.7438, 0.3929], ["O", 0.5335, 0.0297, 0.538], ["Al", 0.0332, 0.5662, 0.4056], ["O", 0.9955, 0.8218, 0.733], ["O", 0.5074, 0.7122, 0.7029], ["O", 0.3113, 0.2209, 0.6451], ["Al", 0.1307, 0.9313, 0.7788], ["Al", 0.8521, 0.2016, 0.7995], ["O", 0.1106, 0.2985, 0.3095], ["Al", 0.9809, 0.3316, 0.3331], ["O", 0.3215, 0.5684, 0.3073], ["O", 0.8348, 0.7632, 0.3832], ["O", 0.0008, 0.9148, 0.6315], ["Al", 0.498, 0.8606, 0.3766], ["Al", 0.5661, 0.7411, 0.7642], ["O", 0.1165, 0.1217, 0.5461], ["O", 0.3241, 0.3774, 0.5648], ["Al", 0.0068, 0.0619, 0.8605], ["Al", 0.1191, 0.5751, 0.5984], ["Ga", 0.9656, 0.1674, 0.5473], ["O", 0.9862, 0.9586, 0.9093], ["Al", 0.815, 0.7073, 0.745], ["O", 0.1006, 0.5045, 0.4542], ["O", 0.9973, 0.9537, 0.2031], ["O", 0.9746, 0.0493, 0.7159], ["O", 0.5245, 0.7508, 0.5417], ["Ga", 0.0116, 0.9542, 0.5165], ["O", 0.5557, 0.4227, 0.6273], ["Ga", 0.6318, 0.7273, 0.6497], ["O", 0.2453, 0.543, 0.7434], ["Al", 0.0437, 0.1307, 0.334], ["Al", 0.3868, 0.1373, 0.6167], ["Al", 0.6453, 0.2293, 0.2991], ["Al", 0.3464, 0.5803, 0.6811], ["Ga", 0.2223, 0.8162, 0.4453], ["O", 0.4436, 0.9226, 0.2198], ["O", 0.8029, 0.5744, 0.7782], ["O", 0.345, 0.535, 0.4853], ["O", 0.872, 0.0688, 0.8323], ["Al", 0.2089, 0.0791, 0.4261], ["O", 0.2473, 0.5667, 0.563], ["Al", 0.8587, 0.411, 0.5621], ["O", 0.5049, 0.983, 0.4139], ["O", 0.8254, 0.5569, 0.5624], ["Al", 0.6483, 0.4688, 0.5691], ["O", 0.7522, 0.9153, 0.6603], ["Al", 0.1836, 0.2897, 0.435], ["O", 0.1815, 0.7248, 0.3867], ["O", 0.9929, 0.7784, 0.2889], ["O", 0.3973, 0.3268, 0.8457], ["Al", 0.615, 0.4515, 0.6895], ["O", 0.4766, 0.3608, 0.7323], ["Al", 0.1392, 0.3605, 0.7389], ["Al", 0.9184, 0.3592, 0.6742], ["O", 0.302, 0.7636, 0.4926], ["O", 0.6716, 0.3219, 0.5578], ["O", 0.081, 0.7, 0.6306], ["O", 0.7121, 0.3786, 0.7015], ["O", 0.7701, 0.1961, 0.6717], ["O", 0.6706, 0.3423, 0.2502], ["O", 0.8658, 0.3683, 0.4261], ["O", 0.4516, 0.586, 0.6226], ["O", 0.7367, 0.7588, 0.5906], ["O", 0.9561, 0.4298, 0.6158], ["Ga", 0.128, 0.6601, 0.6938], ["O", 0.9115, 0.3055, 0.8663], ["O", 0.9239, 0.116, 0.6138], ["O", 0.6116, 0.7246, 0.4531], ["Ga", 0.8664, 0.6699, 0.3293], ["O", 0.6985, 0.554, 0.2988], ["O", 0.4781, 0.0353, 0.7441], ["Al", 0.9569, 0.6714, 0.5228], ["Al", 0.4147, 0.4001, 0.7881], ["O", 0.0451, 0.25, 0.474], ["O", 0.2143, 0.5942, 0.6547], ["O", 0.0293, 0.987, 0.8063], ["O", 0.7611, 0.2801, 0.7765], ["O", 0.823, 0.3244, 0.3218], ["Al", 0.9617, 0.3422, 0.4696], ["Al", 0.2799, 0.4129, 0.328], ["Al", 0.3307, 0.1522, 0.3174], ["O", 0.0302, 0.3209, 0.7906], ["O", 0.0686, 0.8399, 0.5453], ["O", 0.4906, 0.1353, 0.6636], ["O", 0.2212, 0.5215, 0.8572], ["Ga", 0.4734, 0.8647, 0.5192], ["O", 0.3838, 0.3332, 0.3154], ["O", 0.3403, 0.1165, 0.3802], ["O", 0.8928, 0.2891, 0.5299], ["Al", 0.1049, 0.8526, 0.6085], ["O", 0.2882, 0.9923, 0.4572], ["Ga", 0.3231, 0.6018, 0.8055], ["Ga", 0.6354, 0.1826, 0.7132], ["O", 0.2417, 0.8949, 0.8073], ["O", 0.6472, 0.0643, 0.3007], ["Al", 0.5483, 0.1838, 0.5229], ["Al", 0.3679, 0.8839, 0.7757], ["Al", 0.8217, 0.4465, 0.7545], ["O", 0.2438, 0.2951, 0.7645], ["Al", 0.2689, 0.6541, 0.3467], ["Al", 0.8522, 0.9344, 0.6057], ["O", 0.2687, 0.8215, 0.7173], ["Ga", 0.6785, 0.7275, 0.5207], ["H", 0.9977, 0.0365, 0.1964], ["H", 0.703, 0.4906, 0.2737], ["H", 0.4102, 0.8309, 0.21], ["H", 0.6098, 0.3135, 0.2224], ["H", 0.4653, 0.3619, 0.871], ["H", 0.9653, 0.8682, 0.902], ["H", 0.224, 0.2669, 0.87], ["H", 0.8655, 0.2848, 0.8978]]}, "definitions": "The barrier for holes is the channel's valence edge less the insulator's, and that for electrons is the insulator's conduction edge less the channel's. By our own rule, the glass's valence edge passes over one filled level for every 20 anions, which in oxides usually puts it 0.2 to 0.7 eV under the highest, and with nitrogen can put it further. Its conduction edge passes over up to as many empty levels that are spread over fewer than ten atoms.", "run_times": ["r²SCAN and HSE06 on the channel in our DFT code, 2 runs (3 to 12 atoms): 10 to 58 s each on 16 vCPUs (AMD EPYC).", "melt, quench and vibrations of the glass with PET-MAD, 6 runs (125 atoms): 2,874 to 4,564 s each on 4 vCPUs (AMD EPYC).", "r²SCAN relaxation of the glass in our DFT code, 6 runs (125 atoms): 117 to 201 s each on 16 vCPUs (AMD EPYC).", "levels of the glass in our DFT code, once with HSE06 and twice with dielectric-dependent PBE0, 6 runs (125 atoms): 174 to 413 s each on 16 vCPUs (AMD EPYC, Intel Xeon).", "melt and quench of the film with PET-MAD, 16 runs (162 atoms): 1,390 to 3,641 s each on 4 vCPUs (AMD EPYC, Intel Xeon).", "relaxation of the sheet on the film with PET-MAD and D3, 16 runs (198 atoms): 428 to 922 s each on 4 vCPUs (AMD EPYC, Intel Xeon).", "r²SCAN+rVV10 relaxation of the stack in our DFT code, 16 runs (198 atoms): 62 to 133 s each on 16 vCPUs (AMD EPYC)."]}